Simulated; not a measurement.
{"formula": "Ba4Sb2F", "space_group": "I4/mmm", "property": "orbital make-up of the electronic states", "method": {"name": "r²SCAN+rVV10, with Löwdin's projections of the states", "program": "our DFT code", "known_error": "In our tests on 61 crystals, our DFT code and VASP agreed within 0.05 eV on a centre and 1 point on a share nine times in ten, but another choice of orbitals often changes a share by 10 to 60% of itself, and typically moves a centre by 0.1 eV, or by 0.3 for an early metal's d and 0.7 for a metal's p."}, "notes": ["Our DFT code projects the states on free atoms' orbitals, made orthogonal by Löwdin's method, and our own script averages over energy, so counts and shares are approximate.", "A shell's centre is the mean energy of the middle 80% of its filled states, over all its element's atoms, and its marks are the means around their 10% and 90% points. Its count includes its share of the bonds, so a formally empty shell has one too.", "What a shell has below the lowest energy that is counted, as in the 2s bands of N, O and F, is left out, so its count can be short.", "Energies are from the Fermi level, and states are counted down to −12 eV, or −17 for Ba 5p and Sb 5s. A shell may have gaps between its marks, so its centre is a mean and needn't be a level. Weight in a distant band can pull a mark far out, and the centre too.", "Densities of states are of both spins, and are converged to about 5%, except beside narrow peaks and in dips. Those at the Fermi level are averaged over about 0.1 eV, so beside a steep edge they take in its tail.", "The rest of the states lies in shells that aren't named, such as most elements' outer s, or in no orbital, as between the atoms. Most metals' empty p shells aren't projected on, so their neighbours' counts and shares take in part of that weight.", "The empty d shell of Ba is projected on for the shares, and not for the counts.", "The d shell of Ba is wide enough to take in part of the neighbours' states, so its weight at the Fermi level can be too high.", "These states are calculated without spin–orbit coupling, which would split Ba 5p and Sb 5p."], "structure": {"cell": {"a": 5.226, "c": 18.675}, "sites": [["Ba", "4c", 0, 0.5, 0], ["Ba", "4e", 0, 0, 0.1817], ["Sb", "4e", 0, 0, 0.3665], ["F", "2a", 0, 0, 0]], "relaxed_in": "r²SCAN+rVV10", "starting_structure": "a calculated one from the Alexandria database"}, "values": {"filled_shells": {"Ba 5p": {"electrons_per_atom": 6.0, "centre_eV": -15.1, "lower_mark_eV": -15.5, "upper_mark_eV": -14.7}, "Sb 5s": {"electrons_per_atom": 1.8, "centre_eV": -9.32, "lower_mark_eV": -9.5, "upper_mark_eV": -9.2}, "Sb 5p": {"electrons_per_atom": 4.8, "centre_eV": -2.55, "lower_mark_eV": -3.2, "upper_mark_eV": -2.0}, "F 2p": {"electrons_per_atom": 5.6, "centre_eV": -8.43, "lower_mark_eV": -8.9, "upper_mark_eV": -7.9}}, "states_at_the_fermi_level_per_eV_per_atom": 0.73, "mean_states_per_eV_per_atom_in_ranges_from_the_fermi_level": {"−1.5 to 0 eV": 0.096, "−0.3 to 0 eV": 0.36, "0 to 0.3 eV": 1.41, "0 to 1.5 eV": 1.01}, "shares_at_the_fermi_level_percent": {"Ba 5d": 89, "Sb 5p": 3, "F 2p": 1, "the rest": 7}, "states_at_the_fermi_level_per_eV_per_atom_of_its_element": {"Ba 5d": 1.14, "Sb 5s": 0.007, "Sb 5p": 0.084, "F 2p": 0.036}}, "ground_state": {"method": "r²SCAN+rVV10", "program": "our DFT code", "energy_above_hull_meV_per_atom": 75, "magnetic_order": "none"}, "notes_on_the_results": {"notes": ["Within 1.5 eV of the Fermi level the density of states, per eV and atom and averaged over about 0.1 eV, is highest (1.47) at +0.15 eV. It stays above half of that from +0.03 to +0.93 eV. Unaveraged, it is under 0.002, as in a gap or a very light band, from about −1.53 to −0.63 eV."]}, "run_times": {"this_property": ["Our DFT code, r²SCAN+rVV10 single point with density of states, 2 runs (7 atoms, 7×7×7 k-mesh, 13×13×13 k-mesh for the density of states): 15 to 28 s each on 16 vCPUs.", "Of these, the runs added for the analysis of the shells (methods run: r²SCAN+rVV10) used 4.0 vCPU-minutes.", "Of these, the runs added for the analysis of the Fermi level (methods run: r²SCAN+rVV10) used 7.5 vCPU-minutes.", "A calculation may also rest on runs that weren't added for it."]}}